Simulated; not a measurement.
{"formula": "LiBiSe2", "space_group": "R-3m", "property": "spin–orbit splittings at the band edges", "method": {"name": "r²SCAN with spin–orbit coupling", "program": "dft", "known_error": "In our tests on 11 semiconductors with no atom heavier than tellurium, r²SCAN's split-off energies were typically 5% under the measured ones (in Carrier and Wei, arXiv:cond-mat/0403409), while its gaps are usually too narrow, and its spin splittings have had only one test against measurement (Sakano et al., arXiv:1205.3005)."}, "notes": ["The bands, and so the gap, were made self-consistent with spin–orbit coupling, with no atom moved.", "The crystal has an inversion, which with time reversal keeps every level twofold, so no band's spins are split.", "Coordinates of k are in the reciprocal axes of the conventional cell.", "The remaining notes are on the crystal's structure and ground state.", "Without spin–orbit coupling, the gap in r²SCAN of a compound of Pb, Bi or Po can be far wider than the real one, as it is in PbTe and Bi₂Te₃.", "With spin–orbit coupling a gap in r²SCAN is usually too narrow, so it needn't be nearer the real one than the gap without."], "caution": "The crystal's structure or ground state is in some doubt; see the notes after the results.", "structure": {"cell": {"a": 4.119, "c": 19.864}, "sites": [["Li", "3a", 0, 0, 0], ["Bi", "3b", 0, 0, 0.5], ["Se", "6c", 0, 0, 0.2542]], "relaxed_in": "r²SCAN", "starting_structure": "a calculated one from the Alexandria database"}, "values": {"r²SCAN_gap_without_the_coupling_eV": 1.39, "r²SCAN_gap_with_the_coupling_eV": 0.68, "valence_top_at": "zone-boundary point k = (0, 0, 1.5)", "conduction_bottom_at": "zone-boundary point k = (0, 0, 1.5)", "valence_spin_splitting_meV": 0, "valence_spin_splitting_coefficient_α_eV_Å": 0, "conduction_spin_splitting_meV": 0, "conduction_spin_splitting_coefficient_α_eV_Å": 0}, "ground_state": {"method": "r²SCAN", "program": "dft", "energy_above_hull_meV_per_atom": 0, "magnetic_order": "none"}, "notes_on_the_results": {"notes": ["Without the coupling, the conduction edge at the zone-boundary point k = (0, 0, 1.5) has three levels within 1.16 eV. With it, the second pair of levels there lies 1.70 eV higher than the first, and the third 2.52 eV higher. The closest fit to one threefold level has a split-off energy of 1.86 eV. That doesn't count as a value, since levels so far apart may be unrelated, and fit by chance.", "Without the coupling, the valence edge isn't a threefold level that lies clear of the other bands, so it gets no split-off energy.", "The remaining notes are on the crystal's structure and ground state.", "Learned potentials relaxed some other structures of this formula and put them higher, and DFT didn't calculate them, so one may still be lower."]}, "run_times": {"this_property": ["r²SCAN+SOC single point with band energies (4 atoms, 108 k-points, with a search for the band edges over many further k-points): 4 s on 16 vCPUs (AMD EPYC)."]}}